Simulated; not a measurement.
{"formula": "CaMg5Au2", "space_group": "Immm", "property": "Mössbauer parameters", "of": {"nucleus": "197Au"}, "method": {"name": "r²SCAN", "program": "dft", "known_error": "Those of linear gold(I) were 11 to 38% too small, and those of square-planar gold(III) up to 1.9 mm/s off, most of all where the measured one is near zero."}, "notes": ["Spin–orbit coupling is left out, which can move the gradients at and beside Au. In our tests it moved some heavy elements' by next to nothing, and Bi's in Bi₂Se₃ by over half.", "The line was fitted to shifts from −1.47 to +2.45 mm/s, so one outside that range may be further off."], "structure": {"cell": {"a": 4.222, "b": 8.35, "c": 10.281}, "sites": [["Ca", "2a", 0, 0, 0], ["Mg", "2d", 0.5, 0, 0.5], ["Mg", "8l", 0, 0.1858, 0.3405], ["Au", "4j", 0.5, 0, 0.2362]], "relaxed_in": "r²SCAN", "starting_structure": "a calculated one from the Alexandria database"}, "values": {"sites": {"Au": {"isomer_shift_mm_per_s": null, "quadrupole_splitting_mm_per_s": -0.95, "Vzz_1e21_V_per_m2": -8.7, "asymmetry": 0.42, "Vzz_axis": "along b"}}}, "ground_state": {"method": "r²SCAN", "program": "dft", "energy_above_hull_meV_per_atom": 36, "magnetic_order": "none"}, "notes_on_the_results": {"notes": ["The parameters are for atoms at rest. Velocities are for the γ ray of 77.3 keV. The splitting has the sign of eQVzz, for the ground level's tabulated quadrupole moment Q of +547 mb (Stone, IAEA, INDC(NDS)-0833, 2021).", "At Au the isomer shift comes out as +6.10 mm/s.", "By Löwdin's projections in the DFT code, Au's d orbitals hold 9.81 electrons, and dxy + dx²−y² − (dxz + dyz)/2 − dz² is 0.00, with z along the axis of Vzz. These counts move charge from anions to cations, so they compare only between sites with like neighbours, and to about 0.03 electron. A positive imbalance makes Vzz more positive, but uneven p orbitals, which aren't counted, often outweigh it.", "The isomer shift is against a source in Pt, from the density at the nucleus by a straight line that is fitted to the measured shifts of 12 sites. It misses those by nearly a fifth of their range, so the shift isn't given as a value."]}, "run_times": {"this_property": ["r²SCAN single point with electric field gradients (8 atoms, 2,304 k-points): 2.7 min on 4 vCPUs (Intel Xeon).", "r²SCAN single point with electric field gradients on a coarser k-mesh as a check (8 atoms, 1,152 k-points): 82 s on 4 vCPUs (Intel Xeon).", "r²SCAN single point (8 atoms, 540 k-points): 21 s on 4 vCPUs (AMD EPYC).", "Together these used 18 vCPU-minutes."]}}